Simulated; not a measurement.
{"material": "amorphous SiO₂/largely crystalline HfO₂ with an oxide layer of 75% Na and 25% Tb", "family": "dipole layers between amorphous silica and largely crystalline hafnia", "design": {"dopant": "Na", "codopant": "Tb", "share": 25}, "added_cations_1e14_per_cm2": {"Na": 5.44, "Tb": 1.81}, "method": "Learned potentials made this structure. NEP89 quenched the two films, and PET-MAD relaxed them, and then, with every mass set to 25 u, melted the middle of the stack at 5000 K, held it at 3200 K for 4.5 ps, cooled it to 1400 K in 9 ps and then to 100 K, and relaxed it. r²SCAN in our DFT code at 500 eV (PAW, Γ point, dipole correction) then relaxed it for up to 12 steps, towards 0.12 eV/Å. Atoms tagged 0 stayed where the potentials put them, and those tagged 2 moved as one body. The undoped stacks' and crystalline oxides' values were calculated beforehand in our DFT code, with the same PAW files. A threshold shift is the vacuum step of a blank, which is the same stack with a layer of HfO₂, less this stack's. The learned potential is poor for open 4f shells, so it melted Y in place of Tb, and only the DFT relaxation tells the two apart. There Tb is trivalent, with its 4f electrons held in the core, so their levels are left out of the gap.", "check_against_measurements": "This method missed its check: for six elements, differences between mean shifts were 0.32 V off, where 0.25 was allowed and predicting no change gives 0.44. That supports a large change's direction, and not its size. The other quantities are unchecked. No measured shift was compared for Na. No measured shift was compared for Tb.", "limits": "There is no silicon channel, gate metal or fixed charge, and the layer was put at the interface by hand. The potentials have no explicit long-range electrostatics. PET-MAD's energies favour large dipoles more than r²SCAN's do, so it probably exaggerates differences between layers. The slab's free faces can set its gap. The melt's height is fixed by an assumed volume for each oxide, which the added thickness mostly repeats.", "note": "This is one small glass. Its step scatters from glass to glass by 0.6 to 1.2 V, depending on the layer, so only the mean of many is a prediction. A state's shares are as our DFT code divides it among the atoms, and another division would give other shares.", "caution": "Some of these results are doubtful; see the notes after them.", "zero_of_the_shifts": "The blank only adds HfO₂ to HfO₂, which should shift nothing, yet its vacuum step lies 0.26 ± 0.05 V from that of the stack with no layer, for an unknown cause. So the zero of these shifts is unsure by about that much, and those from the blank were mostly more negative than the measured ones.", "threshold_shift_of_all_cells_V": {"mean": -1.317, "standard_error": 0.083, "cells": 126, "mean_from_the_stack_with_no_layer": -1.059}, "r2SCAN": {"vacuum_step_hafnia_less_silica_eV": 0.13, "slab_gap_eV": 3.582, "highest_filled_state_shares": {"O": 0.94, "Si": 0.0, "Hf": 0.02, "Na": 0.01, "Tb": 0.03}, "lowest_empty_state_shares": {"O": 0.62, "Si": 0.33, "Hf": 0.0, "Na": 0.04, "Tb": 0.0}, "threshold_shift_V": -1.832, "largest_force_left_eV_per_angstrom": 0.077, "dopants": {"Na": {"effective_coordination_number": 3.66, "oxygen_bond_angstrom": 2.36, "share_of_its_oxygens_on_Si": 0.47, "share_of_its_oxygens_on_Hf": 0.65}, "Tb": {"effective_coordination_number": 4.1, "oxygen_bond_angstrom": 2.175, "share_of_its_oxygens_on_Si": 0.71, "share_of_its_oxygens_on_Hf": 0.14}}, "Si_O_Si_bridges": 43, "oxygens_on_one_Si": 10, "O_O_bonds": 0}, "structure_from_the_learned_potentials": {"cell_angstrom": [10.5, 10.5, 28.0], "elements": "O O O O O Si Si Si Si O Si Si O O O O O O O O Si Si O O Si Si O O O O Si O O Si Si O O Si O O Si Si Si Si O Si O O O O O O Si Si O O O Si O O O O O Si O O O O O Si O O Hf O Hf Hf Hf Hf O O O O O O O O O O O Hf O O O O O O O O O O O O O O Hf Hf Hf O O O O O Hf Hf Hf O O O O O Hf Hf Hf Hf Hf Hf O Hf O Hf Hf O O O O O Hf Hf O O Hf O O O O Na Na Tb Na O O Na O Na Tb Na O O", "tags": "01101001111001001110010101100011110000111111101110000111000000000011100122111121112121122122212112121221121221212121121212212222112211112122211211111111111111", "positions_angstrom": [[1.5, 6.109, 8.387], [0.209, 2.826, 15.404], [7.364, 3.125, 12.168], [9.453, 1.032, 5.06], [10.265, 7.285, 11.963], [4.208, 8.184, 6.065], [9.647, 2.476, 5.855], [9.179, 6.199, 11.383], [0.628, 8.436, 11.206], [3.657, 9.318, 10.15], [7.043, 3.857, 9.19], [3.072, 6.487, 8.253], [7.533, 4.379, 7.756], [8.513, 1.273, 14.598], [8.498, 3.562, 5.441], [2.8, 2.696, 7.379], [3.022, 2.019, 9.789], [9.834, 1.994, 11.646], [4.66, 7.648, 12.028], [9.347, 2.106, 7.418], [7.524, 4.675, 6.17], [9.834, 1.448, 15.454], [7.769, 8.031, 7.498], [4.721, 3.206, 11.283], [6.704, 9.218, 7.528], [0.131, 6.917, 8.755], [7.797, 6.529, 12.072], [3.265, 4.152, 5.294], [8.193, 6.123, 5.785], [9.105, 8.671, 5.258], [8.835, 3.248, 11.389], [8.395, 3.218, 9.828], [9.37, 0.494, 9.517], [4.725, 2.147, 10.043], [9.963, 10.041, 5.571], [0.976, 9.902, 5.052], [5.645, 8.907, 6.343], [2.952, 1.328, 8.243], [5.345, 0.762, 10.742], [9.52, 1.494, 17.125], [6.037, 4.073, 11.787], [3.54, 7.89, 10.964], [9.417, 0.444, 11.14], [4.574, 3.613, 14.161], [9.519, 6.193, 9.729], [2.338, 2.895, 5.822], [8.029, 0.049, 11.734], [3.514, 6.731, 9.804], [6.487, 4.843, 10.397], [3.351, 7.867, 7.418], [0.69, 3.065, 5.69], [9.98, 10.101, 7.193], [4.397, 5.188, 5.933], [4.923, 10.124, 9.643], [5.99, 9.145, 8.988], [5.508, 4.723, 13.172], [5.934, 4.643, 5.73], [2.359, 10.478, 5.667], [3.961, 5.355, 7.501], [3.424, 9.337, 5.245], [2.252, 0.192, 7.299], [2.692, 1.472, 5.072], [4.458, 0.77, 8.507], [8.807, 7.499, 6.392], [10.143, 7.243, 7.255], [4.354, 6.725, 5.318], [0.567, 8.246, 9.594], [9.613, 4.624, 11.813], [5.809, 2.805, 8.998], [9.003, 0.622, 7.975], [7.481, 0.161, 7.545], [2.12, 8.137, 11.756], [3.984, 5.018, 22.52], [5.134, 3.267, 22.944], [8.309, 8.472, 18.826], [5.65, 3.166, 17.438], [0.368, 6.767, 17.299], [0.386, 10.209, 17.598], [10.384, 3.277, 22.948], [4.128, 10.284, 19.173], [1.631, 10.248, 19.278], [1.57, 3.266, 19.299], [2.692, 3.275, 22.895], [1.74, 4.847, 17.23], [5.455, 5.019, 21.13], [9.363, 6.751, 18.981], [0.83, 6.704, 15.434], [5.454, 8.52, 21.128], [10.381, 10.276, 22.943], [5.56, 10.302, 17.735], [7.939, 10.274, 22.894], [7.981, 8.524, 20.936], [5.456, 1.522, 21.125], [4.826, 3.899, 15.749], [2.69, 10.272, 22.891], [9.381, 10.292, 19.009], [9.346, 3.25, 18.977], [2.734, 1.527, 20.936], [6.613, 9.318, 14.073], [2.732, 8.526, 20.931], [4.452, 8.68, 17.275], [5.132, 10.271, 22.941], [5.129, 6.769, 22.943], [6.692, 5.022, 17.388], [5.748, 6.981, 17.255], [1.32, 10.277, 21.418], [2.99, 1.519, 18.819], [7.983, 5.023, 20.939], [10.38, 6.773, 22.944], [6.99, 8.675, 17.259], [7.938, 6.777, 22.894], [9.681, 8.514, 17.192], [6.573, 3.271, 21.418], [8.203, 1.53, 18.824], [1.323, 3.277, 21.42], [4.344, 1.396, 17.212], [6.846, 6.859, 19.237], [7.984, 1.526, 20.937], [6.841, 10.313, 19.31], [7.942, 3.274, 22.895], [2.841, 5.008, 18.874], [3.982, 8.52, 22.517], [9.233, 8.524, 22.522], [8.204, 5.062, 18.774], [6.569, 6.771, 21.419], [9.236, 5.023, 22.523], [2.688, 6.776, 22.887], [3.988, 1.52, 22.519], [4.084, 6.502, 18.374], [0.307, 3.321, 17.536], [6.571, 10.272, 21.418], [0.204, 8.526, 21.132], [6.827, 3.203, 19.263], [6.852, 1.49, 17.277], [1.64, 6.778, 19.208], [9.647, 5.017, 17.202], [9.236, 1.526, 22.523], [3.02, 8.495, 18.756], [0.206, 1.53, 21.132], [2.733, 5.021, 20.934], [1.318, 6.775, 21.415], [5.419, 6.734, 15.377], [4.106, 3.408, 18.725], [0.204, 5.025, 21.13], [1.707, 8.624, 17.276], [8.365, 9.337, 15.467], [3.127, 5.787, 15.446], [6.795, 0.779, 13.344], [2.676, 1.99, 15.448], [0.157, 9.943, 11.581], [3.003, 3.877, 13.889], [0.491, 4.793, 14.344], [0.241, 0.073, 15.461], [2.368, 3.031, 11.896], [6.206, 7.345, 13.432], [1.232, 8.677, 14.592], [1.588, 1.526, 17.405], [5.09, 2.122, 13.842]]}, "structure_after_r2SCAN": {"cell_angstrom": [10.5, 10.5, 28.0], "elements": "O O O O O Si Si Si Si O Si Si O O O O O O O O Si Si O O Si Si O O O O Si O O Si Si O O Si O O Si Si Si Si O Si O O O O O O Si Si O O O Si O O O O O Si O O O O O Si O O Hf O Hf Hf Hf Hf O O O O O O O O O O O Hf O O O O O O O O O O O O O O Hf Hf Hf O O O O O Hf Hf Hf O O O O O Hf Hf Hf Hf Hf Hf O Hf O Hf Hf O O O O O Hf Hf O O Hf O O O O Na Na Tb Na O O Na O Na Tb Na O O", "tags": "01101001111001001110010101100011110000111111101110000111000000000011100122111121112121122122212112121221121221212121121212212222112211112122211211111111111111", "positions_angstrom": [[1.5, 6.109, 8.387], [0.292, 2.875, 15.242], [7.388, 3.137, 12.127], [9.453, 1.032, 5.06], [10.284, 7.224, 11.918], [4.208, 8.184, 6.065], [9.647, 2.476, 5.855], [9.198, 6.15, 11.338], [0.62, 8.411, 11.2], [3.617, 9.317, 10.082], [7.057, 3.821, 9.175], [3.072, 6.487, 8.253], [7.533, 4.379, 7.756], [8.628, 1.295, 14.437], [8.498, 3.562, 5.441], [2.8, 2.696, 7.379], [3.018, 2.021, 9.778], [9.833, 1.953, 11.62], [4.691, 7.735, 11.964], [9.347, 2.106, 7.418], [7.524, 4.675, 6.17], [9.944, 1.485, 15.304], [7.769, 8.031, 7.498], [4.741, 3.234, 11.233], [6.704, 9.218, 7.528], [0.13, 6.914, 8.751], [7.815, 6.456, 12.02], [3.265, 4.152, 5.294], [8.193, 6.123, 5.785], [9.105, 8.671, 5.258], [8.856, 3.215, 11.358], [8.416, 3.183, 9.794], [9.402, 0.477, 9.499], [4.732, 2.139, 10.036], [9.963, 10.041, 5.571], [0.976, 9.902, 5.052], [5.645, 8.907, 6.343], [2.952, 1.328, 8.243], [5.319, 0.748, 10.746], [9.612, 1.526, 16.961], [6.069, 4.086, 11.742], [3.536, 7.907, 10.931], [9.401, 0.415, 11.126], [4.604, 3.665, 14.08], [9.514, 6.166, 9.684], [2.338, 2.895, 5.822], [7.984, 0.03, 11.647], [3.524, 6.718, 9.798], [6.507, 4.836, 10.339], [3.351, 7.867, 7.418], [0.69, 3.065, 5.69], [9.98, 10.101, 7.193], [4.397, 5.188, 5.933], [4.911, 10.117, 9.64], [5.985, 9.143, 8.984], [5.547, 4.769, 13.1], [5.934, 4.643, 5.73], [2.359, 10.478, 5.667], [3.961, 5.355, 7.501], [3.424, 9.337, 5.245], [2.252, 0.192, 7.299], [2.692, 1.472, 5.072], [4.458, 0.77, 8.507], [8.807, 7.499, 6.392], [10.143, 7.243, 7.255], [4.354, 6.725, 5.318], [0.555, 8.245, 9.581], [9.66, 4.584, 11.75], [5.836, 2.758, 8.977], [9.003, 0.622, 7.975], [7.481, 0.161, 7.545], [2.122, 8.126, 11.726], [4.104, 5.074, 22.36], [5.254, 3.323, 22.784], [8.404, 8.53, 18.669], [5.744, 3.216, 17.302], [0.452, 6.814, 17.168], [0.484, 10.266, 17.459], [10.504, 3.333, 22.788], [4.236, 10.344, 19.016], [1.743, 10.298, 19.11], [1.67, 3.329, 19.134], [2.812, 3.33, 22.735], [1.822, 4.914, 17.076], [5.574, 5.074, 20.97], [9.456, 6.799, 18.814], [0.871, 6.775, 15.294], [5.573, 8.576, 20.968], [10.5, 10.332, 22.783], [5.656, 10.35, 17.578], [8.058, 10.33, 22.734], [8.1, 8.58, 20.776], [5.575, 1.577, 20.965], [4.866, 3.965, 15.651], [2.809, 10.327, 22.731], [9.491, 10.356, 18.868], [9.45, 3.294, 18.81], [2.853, 1.582, 20.776], [6.659, 9.331, 14.054], [2.851, 8.581, 20.771], [4.545, 8.732, 17.131], [5.251, 10.326, 22.781], [5.249, 6.824, 22.783], [6.785, 5.072, 17.234], [5.825, 7.026, 17.133], [1.439, 10.332, 21.258], [3.094, 1.579, 18.658], [8.102, 5.078, 20.779], [10.5, 6.829, 22.784], [7.086, 8.702, 17.096], [8.057, 6.833, 22.734], [9.783, 8.579, 17.057], [6.692, 3.326, 21.258], [8.302, 1.578, 18.666], [1.442, 3.333, 21.26], [4.436, 1.448, 17.055], [6.949, 6.908, 19.078], [8.104, 1.582, 20.777], [6.952, 10.358, 19.141], [8.061, 3.33, 22.735], [2.933, 5.064, 18.723], [4.102, 8.575, 22.357], [9.352, 8.579, 22.362], [8.3, 5.107, 18.612], [6.688, 6.826, 21.259], [9.355, 5.079, 22.363], [2.808, 6.831, 22.727], [4.107, 1.576, 22.359], [4.181, 6.559, 18.258], [0.405, 3.38, 17.382], [6.69, 10.328, 21.258], [0.323, 8.581, 20.972], [6.932, 3.259, 19.099], [6.95, 1.547, 17.112], [1.734, 6.839, 19.045], [9.725, 5.064, 17.033], [9.356, 1.582, 22.363], [3.115, 8.555, 18.6], [0.325, 1.585, 20.972], [2.853, 5.076, 20.774], [1.437, 6.83, 21.255], [5.396, 6.751, 15.273], [4.201, 3.467, 18.576], [0.323, 5.08, 20.97], [1.817, 8.689, 17.101], [8.539, 9.309, 15.29], [3.142, 5.824, 15.291], [6.819, 0.797, 13.33], [2.697, 2.02, 15.266], [0.124, 9.904, 11.577], [3.049, 3.951, 13.775], [0.413, 4.881, 14.252], [0.371, 0.129, 15.305], [2.396, 3.261, 11.768], [6.235, 7.36, 13.382], [1.507, 8.769, 14.663], [1.681, 1.588, 17.254], [5.101, 2.168, 13.757]]}, "notes_on_the_results": {"known_limit": "Where our DFT code holds a lanthanide's 4f shell in the core, it uses pslibrary's PAW files with an added f projector. That projector was set by agreement with VASP, so a repeat in VASP isn't wholly independent. "}, "run_times": ["melt and quench of 2 cells with the learned potential PET-MAD, 64 runs (158 atoms): 2,491 to 6,196 s each on 4 vCPUs (AMD EPYC, Intel Xeon).", "r²SCAN relaxation in our DFT code, 127 runs (158 atoms): 100 to 1,220 s each on 16 vCPUs (AMD EPYC, Intel Xeon).", "HSE06 single point in our DFT code, 4 runs (158 atoms): 748 to 918 s each on 16 vCPUs (Intel Xeon)."]}